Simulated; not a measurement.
{"formula": "C6H8AgIN2", "space_group": "P-1", "property": "dielectric response", "method": {"name": "r²SCAN perturbation theory for the field, and r²SCAN+rVV10 finite displacements for the vibrations, at 0 K", "program": "dft", "known_error": "In our tests against measurements, in r²SCAN, electronic permittivities under 5, in transition metals' compounds, were typically 10% off (4 crystals), and static ones under 20 were 4% off (85, mostly measured at room temperature), but no tested crystal was molecular or hydrogen-bonded."}, "notes": ["Harmonic stretches of bonds to H lie several per cent above the real ones.", "Any group that turns in the real crystal, and would add to the static permittivity, is held here in one orientation.", "The indices and the reflectance, at normal incidence, hold well below the gap and above the vibrations, and the polarisability is by Clausius and Mossotti's relation. A single permittivity is a mean over directions, and the single index and the reflectance follow from the mean electronic permittivity. The principal indices are listed lowest first, and the birefringence is their spread.", "Tensors have x along a and y in the plane of a and b, and a Born tensor is that of the atom at its site's listed position, with a row for each direction of the field. An element's sites are numbered in the structure's order.", "The listed frequencies are harmonic, at Γ and transverse, with each degenerate set given once. Stability away from Γ wasn't calculated.", "The values leave out spin–orbit coupling.", "The remaining notes are on the crystal's structure and ground state.", "r²SCAN+rVV10 puts Cu's and Ag's filled d levels too high, so such a compound's gap is typically 0.6 to 1.1 eV too narrow, and can close."], "caution": "The crystal's structure or ground state is in some doubt; see the notes after the results.", "values": {"static_permittivity": 4.21, "electronic_permittivity": 3.3, "ionic_permittivity": 0.91, "refractive_index": 1.82, "principal_refractive_indices": [1.714, 1.837, 1.893], "birefringence": 0.179, "reflectance_below_the_gap": 0.084, "electronic_polarisability_Å3_per_formula_unit": 21.4, "static_permittivity_tensor": [[4.67, 0.2, 0.04], [0.2, 3.67, 0], [0.04, 0, 4.3]], "electronic_permittivity_tensor": [[3.35, 0.24, -0.18], [0.24, 3.16, 0.08], [-0.18, 0.08, 3.38]], "born_charges_e": [{"site": "Ag", "mean": 1.03, "tensor": [[1.2, 0.05, -0.13], [-0.01, 0.92, 0.01], [-0.17, -0.01, 0.96]]}, {"site": "C1", "mean": 0.25, "tensor": [[0.25, 0.22, 0.21], [0.26, 0.21, 0.26], [-0.16, -0.08, 0.28]]}, {"site": "C2", "mean": -0.26, "tensor": [[-0.32, -0.21, -0.19], [-0.16, -0.41, -0.23], [0.02, 0.01, -0.05]]}, {"site": "C3", "mean": -0.22, "tensor": [[-0.01, 0.1, 0.2], [0.1, -0.08, -0.01], [-0.06, -0.19, -0.57]]}, {"site": "C4", "mean": 0.35, "tensor": [[0.36, -0.2, 0.01], [-0.09, 0.46, -0.01], [-0.14, 0.14, 0.23]]}, {"site": "C5", "mean": 0.14, "tensor": [[0.03, 0.18, -0.13], [0.2, 0.15, 0.06], [-0.09, 0.02, 0.25]]}, {"site": "C6", "mean": 0.31, "tensor": [[0.19, 0.1, -0.3], [0.09, 0.03, 0.03], [-0.08, 0.21, 0.7]]}, {"site": "N1", "mean": -0.71, "tensor": [[-0.74, -0.13, -0.09], [-0.07, -0.48, -0.18], [0.05, 0.04, -0.91]]}, {"site": "N2", "mean": -0.93, "tensor": [[-0.81, 0.16, -0.01], [0.12, -0.63, -0.1], [0.17, -0.22, -1.35]]}, {"site": "H1", "mean": 0.05, "tensor": [[-0.01, -0.12, 0.03], [-0.14, 0.04, -0.01], [0.07, 0.05, 0.12]]}, {"site": "H2", "mean": 0.42, "tensor": [[0.67, 0.08, 0.24], [0.06, 0.2, 0.06], [0.31, 0.01, 0.39]]}, {"site": "H3", "mean": 0.04, "tensor": [[0.01, -0.16, 0.05], [-0.18, 0.04, 0.04], [0.07, 0.02, 0.08]]}, {"site": "H4", "mean": 0.16, "tensor": [[0.17, -0.02, 0.01], [0, 0.29, -0.01], [0.02, -0.04, 0.02]]}, {"site": "H5", "mean": 0.0, "tensor": [[-0.02, -0.07, -0.01], [-0.14, -0.07, -0.02], [0.02, -0.01, 0.1]]}, {"site": "H6", "mean": 0.15, "tensor": [[0.22, 0, 0.03], [0, 0.15, 0.03], [0.02, 0.02, 0.09]]}, {"site": "H7", "mean": 0.01, "tensor": [[-0.04, 0.05, -0.03], [0.08, 0.07, 0.04], [-0.04, -0.02, -0.01]]}, {"site": "H8", "mean": 0.24, "tensor": [[0.14, 0, 0.07], [-0.09, 0.2, 0.08], [0.03, 0.04, 0.37]]}, {"site": "I", "mean": -1.02, "tensor": [[-1.27, -0.04, 0.04], [-0.02, -1.1, -0.03], [-0.04, 0.01, -0.7]]}], "infrared_active_frequencies_cm-1": [41, 51, 61, 73, 85, 93, 108, 125, 151, 181, 244, 342, 401, 414, 517, 586, 617, 641, 772, 785, 844, 905, 921, 996, 1005, 1015, 1027, 1068, 1099, 1132, 1171, 1181, 1244, 1306, 1326, 1365, 1402, 1459, 1464, 1494, 1599, 1619, 1647, 3001, 3079, 3125, 3150, 3162, 3185, 3290, 3501], "permittivity_that_each_adds": [0.1, 0.04, 0.21, 0.03, 0.16, 0.09, 0.03, 0.08, 0.0, 0.04, 0.02, 0.0, 0.01, 0.01, 0.0, 0.03, 0.01, 0.0, 0.01, 0.01, 0.0, 0.0, 0.0, 0.0, 0.01, 0.0, 0.0, 0.0, 0.0, 0.0, 0.0, 0.0, 0.0, 0.0, 0.0, 0.0, 0.0, 0.0, 0.0, 0.0, 0.0, 0.0, 0.0, 0.0, 0.0, 0.0, 0.0, 0.0, 0.0, 0.0, 0.0], "other_optical_frequencies_cm-1": [31, 46, 51, 60, 74, 81, 84, 91, 108, 113, 133, 144, 182, 245, 341, 399, 414, 520, 586, 619, 644, 769, 785, 842, 903, 919, 994, 1006, 1016, 1026, 1068, 1100, 1134, 1174, 1181, 1245, 1308, 1323, 1364, 1403, 1459, 1464, 1491, 1600, 1617, 1644, 3000, 3079, 3126, 3151, 3162, 3184, 3290, 3501], "highest_polar_longitudinal_frequency_cm-1": 3502}, "structure": {"cell": {"a": 4.496, "b": 9.459, "c": 10.604, "alpha": 111.92, "beta": 94.2, "gamma": 96.03}, "sites": [["Ag", "2i", 0.2349, 0.028, 0.4236], ["C", "2i", 0.1583, 0.2194, 0.1358], ["C", "2i", 0.3073, 0.3448, 0.2474], ["C", "2i", 0.3807, 0.6007, 0.9064], ["C", "2i", 0.4596, 0.7807, 0.1565], ["C", "2i", 0.4576, 0.563, 0.7745], ["C", "2i", 0.4592, 0.2709, -0.0126], ["N", "2i", 0.2308, 0.1821, 0.0085], ["N", "2i", 0.3325, 0.9263, 0.197], ["H", "2i", -0.0299, 0.1456, 0.1483], ["H", "2i", 0.1427, 0.9114, 0.1309], ["H", "2i", 0.1961, 0.5323, 0.9272], ["H", "2i", 0.238, 0.3694, 0.3482], ["H", "2i", 0.2956, 0.6935, 0.1671], ["H", "2i", 0.335, 0.4639, 0.6901], ["H", "2i", 0.3401, 0.2026, 0.7712], ["H", "2i", 0.4835, 1.0082, 0.187], ["I", "2i", 0.1854, 0.7631, 0.496]], "relaxed_in": "r²SCAN+rVV10", "starting_structure": "a measured one from the Crystallography Open Database"}, "ground_state": {"method": "r²SCAN+rVV10", "program": "dft", "energy_above_hull_meV_per_atom": 175, "magnetic_order": "none"}, "notes_on_the_results": {"notes": ["Of the 0.91 that the ions add to the mean permittivity, 0.21 comes from the vibration at 61 cm⁻¹ (kinetic energy 49% I, 21% C and 20% Ag), 0.16 from that at 85 cm⁻¹ (44% I, 32% C and 13% Ag) and 0.10 from that at 41 cm⁻¹ (42% Ag, 34% C and 14% N). The polar vibrations' mean frequency, weighted by what each adds and taken over inverse squares, is 72 cm⁻¹.", "The lowest optical vibration's kinetic energy is 59% I, 17% Ag and 15% C, and the highest one's 93% H.", "The structure's symmetry forbids piezoelectricity.", "The remaining notes are on the crystal's structure and ground state.", "The crystal's relaxation moved far from the starting structure.", "Its volume ends 7% smaller and its cell's b ends 8% shorter than in the measured structure from which it began. The calculation leaves out thermal and zero-point expansion."]}, "run_times": {"this_property": ["r²SCAN+rVV10 finite-difference Γ-point phonons with their ground state (36 atoms, 48 k-points): 54 min on 16 vCPUs (Intel Xeon).", "r²SCAN DFPT permittivity and Born charges with their ground state (36 atoms, 48 k-points, further k-points of its own for the field's response): 61 s on 16 vCPUs (Intel Xeon).", "Together these used 15 vCPU-hours."]}}